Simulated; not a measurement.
{"property": "XPS core-level shifts at a defect", "host": "monoclinic ZrO₂", "formula": "ZrO2", "space_group": "P2_1/c", "defect": "As on a site of O", "symbol": "As_O(-1)", "charge": -1, "series": ["Core-level shifts of As in monoclinic ZrO₂", "Core-level shifts of the host's atoms around a guest on a site of O in monoclinic ZrO₂"], "method": "Every value is calculated by DFT, and not measured, in the plane-wave PAW program VASP 6.6.1. The cell has 144 sites, on a lattice from r²SCAN in our DFT code, with one mean-value k-point, a cutoff of 410 eV and the PAW files As_GW, O and Zr_sv. The start is the lowest state of this charge in an earlier search of many sites, shapes and spins, in r²SCAN and HSE06. Its relaxation is in the meta-GGA r²SCAN, as a closed shell. That state's bonds, charges and core levels are used to choose at most three atoms, within 5.5 Å of the defect. On that structure, r²SCAN, the screened hybrid HSE06 and the GGA PBEsol give each one's binding energy as the difference of two total energies (ΔSCF), without and with a whole core hole. Its electron leaves the cell, the valence electrons relax, and the atoms and the other core electrons are held. The hole has no spin, and there is no spin–orbit coupling. Such an energy holds a constant of the PAW file, so only its shift is given, from a reference in the same supercell. Our own code aligns each cell with the perfect one by its far atoms' core levels, and takes out the potential of a charged defect's images, as Kumagai and Oba's point charges (Phys. Rev. B 89, 195205) in the crystal's calculated static permittivity. Bader charges are from critic2, with the smooth valence density summed in the whole density's basins, so they can differ from all-electron ones. The warm-ups start from neutral atoms' density, which in a charged cell draws a harmless warning from VASP's mixer (BRMIX).", "definitions": "A positive shift is to a higher binding energy. It's that between two peaks of one sample, with one Fermi level, in the limit of few defects. A defect that moves the Fermi level also moves all the peaks together, which isn't counted. A charged defect's own potential is counted, with no screening by free carriers or by a nearby defect of the other sign. The initial-state part is from the Kohn–Sham core level in the ground state, and the screening part is the rest, which is negative where the electrons screen the hole better than at the reference. The final state is the one that an SCF with a closed shell reached, and there are no satellites, widths or intensities. Few atoms lie beside a dilute defect, so a shift doesn't show that its peak could be seen. A small v is a vacancy.", "lab_check": "This method missed its lab check, whose mark was a mean miss of 25%. On 36 shifts of a host's atom with one or two known bonds changed, r²SCAN's mean miss was 0.63 eV, or 56% of the measured shifts' mean size (59% in HSE06 and 52% in PBEsol). Of the 34 that were measured at 0.3 eV or more, it gave 33 the right sign and 1 almost no shift, but it gave the smaller shift of Si–H in silicon the wrong sign. All are lines of O, C, Si, Ge or As, so no metal's line was checked, and none was measured at a lone defect in a bulk crystal. They are of the same bond at a surface, at an interface or in a film, where its strain, screening and charge differ. Our shift was too large in 13 of the 14 where our defect was charged (mostly O–H), and too small in 15 of the 22 where it was neutral. On 6 shifts between two forms of a guest, mostly in heavily doped or implanted samples, r²SCAN's mean miss was 2.55 eV (89%), with every sign right. Most of that miss is from two shifts in SiO₂ between forms of opposite charge, which it made about 2.5 times too large.", "known_error": "In our tests in r²SCAN, a cell about twice as large moved 35 shifts at 16 charged defects by a mean 0.02 eV (1.5% of their mean size) and at most 0.08, and 12 shifts at 6 neutral ones by a mean 0.04 eV (6%) and at most 0.15, at a deep defect in silicon. A cutoff of 600 eV with harder PAW files for the light elements moved 20 shifts by a mean 0.01 eV (0.7%). Like atoms' core levels in the perfect cells differ by up to 0.04 eV, and mostly by under 0.01, so a shift of under 0.1 eV means little. Searching 47 defects again, with three times the random moves, found a state that was over 0.1 eV lower at 5 of their 154 stable charges (3%), all in oxides.", "notes": ["A list of an atom's neighbours stops at twelve or fourteen, and may skip mere contacts, so more atoms can lie within its range of lengths.", "This PAW file for As freezes the shallow 3d shell that holds the hole, which can put its shifts off, above all beside O or F. "], "lines": [{"line": "As 3d", "atom": "As1", "which": "the defect's own As", "neighbours_in_r²SCAN": "5 Zr at 2.46 to 3.08 Å and 8 O at 2.75 to 3.11 Å", "Bader_charge_in_r²SCAN_e": -1.19, "against": "the line of As_Zr(+1) in the same crystal", "shift_eV": {"r²SCAN": -6.31, "HSE06": -6.42, "PBEsol": -5.69}, "agreement_between_methods": "The three methods agree on the sign. They span 0.73 eV, or 12% of their mean size.", "parts_in_r²SCAN_eV": {"initial_state": -6.04, "screening": -0.27}, "alignment_and_images_included_in_r²SCAN_eV": -0.17, "reference_sites_in_r²SCAN": [{"neighbours": "6 O at 1.81 to 2.07 Å", "Bader_charge_e": 2.67}]}, {"line": "Zr 3d", "atom": "Zr3", "which": "the Zr whose bonds the defect changes most, or one of several such, which is on or near a site of its own, 2.5 Å from the nearest part of the defect", "neighbours_in_r²SCAN": "6 O at 2.07 to 2.35 Å and 1 As at 2.47 Å", "Bader_charge_in_r²SCAN_e": 2.42, "against": "the line of Zr in the perfect crystal", "shift_eV": {"r²SCAN": -1.16, "HSE06": -1.23, "PBEsol": -1.08}, "agreement_between_methods": "The three methods agree on the sign. They span 0.15 eV, or 13% of their mean size.", "parts_in_r²SCAN_eV": {"initial_state": -0.65, "screening": -0.51}, "alignment_and_images_included_in_r²SCAN_eV": -0.07, "reference_sites_in_r²SCAN": [{"neighbours": "7 O at 2.05 to 2.27 Å", "Bader_charge_e": 2.66}]}, {"line": "O 1s", "atom": "O5", "which": "of the O at and around the defect, the one with the largest initial-state shift, which is on or near a site of its own, 2.7 Å from the nearest part of the defect", "neighbours_in_r²SCAN": "3 Zr at 2.09 to 2.20 Å and 1 O at 2.67 Å", "Bader_charge_in_r²SCAN_e": -1.3, "against": "the line of O on the same kind of site in the perfect crystal", "shift_eV": {"r²SCAN": -0.65, "HSE06": -0.65, "PBEsol": -0.6}, "shift_from_the_mean_line_of_all_its_sites_eV": {"r²SCAN": -0.88, "HSE06": -0.9, "PBEsol": -0.82}, "agreement_between_methods": "The three methods agree on the sign. They span 0.05 eV, or 8% of their mean size.", "parts_in_r²SCAN_eV": {"initial_state": -0.43, "screening": -0.22}, "alignment_and_images_included_in_r²SCAN_eV": -0.07, "reference_sites_in_r²SCAN": [{"share": 0.5, "neighbours": "4 Zr at 2.15 to 2.27 Å", "Bader_charge_e": -1.36, "shift_from_the_mean_eV": 0.22}, {"is_this_atom's": true, "share": 0.5, "neighbours": "3 Zr at 2.05 to 2.16 Å", "Bader_charge_e": -1.3, "shift_from_the_mean_eV": -0.22}]}], "structure_in_r²SCAN": {"shape": "One As lies 0.93 Å from a 3-fold site of O, with 5 Zr at 2.46 to 3.08 Å and 7 O at 2.75 to 3.00 Å. The site of O that holds As is of kind 2 of 2, which has 3 Zr at 2.05 to 2.16 Å in the perfect crystal.", "largest_force_eV_per_Å": 0.03, "triplet_above_the_closed_shell_at_this_structure_and_k_point_eV": 2.11, "nearest_and_most_shifted_atoms": {"columns": "atom, x, y and z (Å from the defect's middle), Bader charge (e), and initial-state shift (eV; As 3d, O 1s and Zr 3d) from its own site in the perfect crystal, or for one of the defect's own atoms from its reference", "rows": ["As1 0.000 0.000 0.000 -1.19 -6.04", "Zr2 -2.323 0.683 0.414 +2.44 -0.58", "Zr3 1.033 -2.242 -0.081 +2.42 -0.65", "Zr4 0.401 0.219 2.632 +2.50 -0.28", "O5 -1.181 2.476 -0.160 -1.30 -0.43", "O6 2.023 -1.031 1.678 -1.36 -0.23", "O7 0.323 -1.696 -2.238 -1.30 -0.35", "Zr8 1.230 0.126 -2.558 +2.59 -0.21", "O9 1.578 1.850 1.500 -1.36 -0.26", "O10 1.994 1.686 -1.227 -1.36 -0.29", "O11 2.584 -0.977 -1.031 -1.36 -0.35", "O12 -1.402 1.216 2.361 -1.31 -0.09", "Zr13 2.999 0.565 0.428 +2.63 -0.12", "O14 -2.808 -0.879 -0.999 -1.35 -0.14", "O15 -0.481 1.257 -2.877 -1.31 -0.11", "O16 -0.827 -3.120 -0.302 -1.31 -0.04", "O17 4.280 2.078 -0.284 -1.30 -0.29", "Zr18 3.516 2.760 -2.202 +2.65 -0.30"]}, "references": {"As_Zr(+1)": "One As lies on a 7-fold site of Zr, with 6 O at 1.81 to 2.07 Å."}, "primitive_cell_Å": ["5.1534 0.0000 -0.0098", "0.0000 5.2249 0.0000", "-0.8617 0.0000 5.2606"], "supercell_matrix": [[-1, -2, -1], [1, -2, 1], [-2, 1, 1]], "nearest_image_Å": 12.5}, "run_times": ["r²SCAN relaxation in VASP, with core levels and a triplet's single point, 2 runs (144 atoms): 979 to 1,363 s each on 16 vCPUs (AMD EPYC).", "r²SCAN relaxation of the perfect cell in VASP, with core levels and Bader charges (144 atoms): 405 s on 16 vCPUs (AMD EPYC).", "r²SCAN single point in VASP, and its Bader charges in critic2, 3 runs (144 atoms): 312 to 430 s each on 16 vCPUs (AMD EPYC).", "r²SCAN single points without a core hole and with each, in VASP, from a semilocal warm-up, 4 runs (144 atoms): 364 to 651 s each on 16 vCPUs (AMD EPYC).", "HSE06 single point without a core hole, in VASP, from a semilocal warm-up, 3 runs (144 atoms): 698 to 1,351 s each on 16 vCPUs (AMD EPYC, Intel Xeon).", "HSE06 single point with a core hole, in VASP, from a semilocal warm-up, 7 runs (144 atoms): 946 to 1,560 s each on 16 vCPUs (AMD EPYC).", "PBEsol single points without a core hole and with each, in VASP, from a semilocal warm-up, 4 runs (144 atoms): 239 to 730 s each on 16 vCPUs (AMD EPYC, Intel Xeon).", "PBEsol single point without a core hole, in VASP, from a semilocal warm-up (144 atoms): 140 s on 16 vCPUs (AMD EPYC)."]}